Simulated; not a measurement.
{"formula": "AuSn", "space_group": "Pnma", "property": "vacancy", "of": {"defect": "Sn vacancy", "charge": 0}, "method": {"name": "r²SCAN supercell, relaxed in a fixed cell", "program": "dft", "known_error": "In 25 pure metals the vacancy's energy was 0.3 eV from the measured one on average and up to 1.1 eV off; no alloy or metallic compound was checked, and of magnetic compounds only two oxides, whose O vacancies were 0.3 and 0.9 eV too high."}, "notes": ["It is in a supercell of 48 atoms that repeats every 10.3 Å.", "Its cell was run without spin, so no moment was looked for.", "In the compound the chemical potential of Sn is at most its element's, and wherever it is lower, the vacancy costs less by as much.", "The values leave out spin–orbit coupling."], "structure": {"cell": {"a": 8.609, "b": 3.639, "c": 5.614}, "sites": [["Au", "4c", 0.0908, 0.25, 0.1654], ["Sn", "4c", 0.1516, 0.25, 0.6585]], "relaxed_in": "r²SCAN", "starting_structure": "a calculated one from the Alexandria database"}, "values": {"formation_energy_with_its_atom_put_in_its_element_eV": 0.85, "the_same_with_no_atom_moved_eV": 1.09, "element_as": "grey Sn (space group Fd-3m)", "change_of_net_moment_muB": null}, "ground_state": {"method": "r²SCAN", "program": "dft", "energy_above_hull_meV_per_atom": 32, "magnetic_order": "none"}, "notes_on_the_results": {"notes": ["Relaxing moves the nearest atoms: 6 Au by 0.02 Å inwards on average.", "The vacancy is set against the supercell relaxed without it, which lies 0.04 eV above the undistorted crystal. A learned potential (PET-OMat) gave DFT its first guess. It also pushed the atoms around this vacancy to look for other minima, and the lowest that it reached in that way led DFT to a higher form. Also relaxed: the same site from a pushed guess, 0.20 eV higher (its largest move is Au's 1.90 Å and its shortest new contact is Au–Au at 3.02 Å). That comparison is only on the relaxation's coarser k-points.", "The remaining notes are on the crystal's structure and ground state.", "The crystal lies 32 meV per atom above another structure of this formula, a measured one (COD 1510301) in space group P6_3/mmc."]}, "run_times": {"this_property": ["The learned potential PET-OMat, relaxations of a supercell with a vacancy (47 atoms, 1 defect position): 56 s on 16 vCPUs (AMD EPYC).", "r²SCAN relaxation in a fixed cell, 3 runs (16 k-points, 4 steps): from 20 s (48 atoms) to 45 s (47 atoms) on 16 vCPUs (AMD EPYC), summing to 1.8 min.", "r²SCAN single point, 4 runs: from 12 s (8 atoms, 900 k-points) to 2.8 min (48 atoms, 150 k-points) on 16 vCPUs (AMD EPYC), summing to 6.2 min.", "r²SCAN single point (8 atoms, 96 k-points): 8 s on 4 vCPUs (AMD EPYC).", "Together these used 2.4 vCPU-hours.", "Its runs, timed or not, include those on the perfect crystal, but not any shared ones behind its element's energy."]}}